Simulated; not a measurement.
{"formula": "CaVO3", "space_group": "P-1", "property": "a calculation that gave no result", "of": {"calculation": "magnetocrystalline anisotropy", "settings": {"functional": "r2SCAN", "self-consistent": false}}, "method": {"name": "magnetocrystalline anisotropy, for the crystal as relaxed in r²SCAN+U (U = 1 eV on V)", "program": "dft"}, "notes": ["The remaining notes are on the crystal's structure and ground state.", "r²SCAN+U can choose the wrong magnetic order, or give one to a crystal that really has none.", "A U can give moments to a compound with one d electron that really has none, as it does the metal SrVO₃, and VO₂, whose ions really pair."], "caution": "The crystal's structure or ground state is in some doubt; see the notes after the results.", "structure": {"cell": {"a": 5.181, "b": 5.254, "c": 5.745, "alpha": 62.97, "beta": 65.97, "gamma": 61.8}, "sites": [["Ca", "2i", 0.1436, 0.1322, 0.0939], ["V", "2i", 0.3544, 0.3322, 0.4599], ["O", "2i", 0.0826, 0.4678, 0.2763], ["O", "2i", 0.3088, 0.9367, 0.7155], ["O", "2i", 0.4925, 0.6859, 0.274]], "relaxed_in": "r²SCAN+U (U = 1 eV on V)", "starting_structure": "a calculated one from the Alexandria database"}, "ground_state": {"method": "r²SCAN+U", "program": "dft", "energy_above_hull_meV_per_atom": 65, "magnetic_order": "ferromagnetic", "kind_of_order_is_decided_in_this_method": false}, "notes_on_the_results": {"notes": ["The anisotropy is not settled, since second variation couldn't be solved, and self-consistent runs alone aren't made for an order of so low a symmetry. The finest k-mesh has 150 points, with a smearing of 0.05 eV.", "The remaining notes are on the crystal's structure and ground state.", "The crystal lies 65 meV per atom above another structure of this formula, one from the Materials Project in space group P2_1/c.", "The magnetic order is undecided, since the lowest states are too close to rank with confidence.", "The gap depends on the order: in r²SCAN+U and on the same k-points, another state, with opposed spins and no net moment, has a gap that is 0.12 eV wider."]}, "run_times": {"this_calculation": ["r²SCAN single point with force-theorem magnetic anisotropy, stopped by an error (10 atoms, 100 k-points, spin-polarised): 18 s on 16 vCPUs (AMD EPYC).", "r²SCAN single point (10 atoms, 100 k-points, spin-polarised): 28 s on 4 vCPUs (AMD EPYC).", "r²SCAN single point (10 atoms, 150 k-points, spin-polarised): 14 s on 16 vCPUs (AMD EPYC).", "pymatgen, Ewald sums of magnetic dipoles: 1 s on 4 vCPUs (AMD EPYC).", "Together these used 10 vCPU-minutes."]}}